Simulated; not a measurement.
{"formula": "Ba2LaCu2NbO8", "space_group": "I4/mcm", "property": "magnetic ordering temperature, exchange couplings and magnons", "method": {"name": "r²SCAN linear response, with a classical Monte Carlo", "program": "The DFT code and UppASD 6.0.2"}, "notes": ["These values belong to the calculated collinear order, which may well not be the real one, and another order would have others.", "The spins are turned slightly, with all the electrons free to relax, and the energy is mapped on E = −Σ J e·e over pairs of unit vectors, so a positive J favours parallel spins.", "The response leaves out the U with which the crystal was relaxed.", "The Curie–Weiss temperature is much rougher than an ordering temperature, and can have the wrong sign where couplings compete.", "A coupling's neighbours are the number of such pairs that an atom of its first site has, on average.", "With the same couplings, quantum spins S would have mean-field and Curie–Weiss temperatures (S + 1)/S times as large as these classical ones.", "The remaining notes are on the crystal's structure and ground state.", "In our tests on ten oxides and oxychlorides of divalent Cu, the gap in r²SCAN with a U missed measured ones by 0.4 eV on average, and was from 1.0 too narrow to 0.4 too wide.", "r²SCAN+U can choose the wrong magnetic order, or give one to a crystal that really has none."], "caution": "Some of these results are doubtful; see the notes after them.", "values": {"neel_temperature_K": 209, "mean_field_temperature_K": 366, "curie_weiss_temperature_K": -308, "model_keeps_the_order": true, "magnon_bandwidth_meV": 387, "fastest_magnon_speed_km_per_s": 130, "mean_spins_with_what_they_induce_μB": {"Cu": 0.66}, "chief_couplings": [{"pair": "Cu–Cu", "distance_Å": 3.54, "neighbours": 1, "spins": "opposed", "J_meV": -1.8}, {"pair": "Cu–Cu", "distance_Å": 3.97, "neighbours": 4, "spins": "opposed", "J_meV": -19.2}, {"pair": "Cu–Cu", "distance_Å": 5.32, "neighbours": 4, "spins": "parallel", "J_meV": 0.5}, {"pair": "Cu–Cu", "distance_Å": 5.61, "neighbours": 4, "spins": "parallel", "J_meV": 4.8}, {"pair": "Cu–Cu", "distance_Å": 7.93, "neighbours": 4, "spins": "parallel", "J_meV": -4.1}, {"pair": "Cu–Cu", "distance_Å": 8.87, "neighbours": 8, "spins": "opposed", "J_meV": -1.1}, {"pair": "Cu–Cu", "distance_Å": 9.43, "neighbours": 4, "spins": "opposed", "J_meV": 0.02}, {"pair": "Cu–Cu", "distance_Å": 11.22, "neighbours": 4, "spins": "parallel", "J_meV": 1.4}]}, "structure": {"cell": {"a": 5.61, "c": 24.182}, "sites": [["Ba", "8g", 0, 0.5, 0.0973], ["La", "4b", 0, 0.5, 0.25], ["Cu", "8f", 0, 0, 0.1768], ["Nb", "4c", 0, 0, 0], ["O", "8f", 0, 0, 0.0809], ["O", "8h", 0.2121, 0.7121, 0], ["O", "16l", 0.2493, 0.7493, 0.3149]], "relaxed_in": "r²SCAN+U (U = 3 eV on Cu)", "starting_structure": "a calculated one from the Materials Project"}, "ground_state": {"method": "r²SCAN+U", "program": "dft", "energy_above_hull_meV_per_atom": 0, "magnetic_order": "antiferromagnetic"}, "notes_on_the_results": {"notes": ["In this calculation it is an insulator.", "All of one atom's couplings add up to: Cu +94.4 meV. In such a sum each counts as positive where it favours this order. The model fades them out between 7 and 14 Å, and each sum is of the faded ones, though the chief couplings are given whole. In the model, parallel spins lie 87 meV per spin above this order, with the structure held.", "Cooled in UppASD, the model ends in another collinear order, 0.06 meV per spin below this order. That gain is only 0.1% of the cooled state's energy. In that state the Cu–Cu pairs at 8.55 Å that are parallel in this order have a mean cosine of −1.00, and the Cu–Cu pairs at 9.43 Å that are opposed in this order have a mean cosine of +1.00. It differs only in how its layers are stacked, so it counts as the same.", "In one direction its order has next to no stiffness, since its layers or chains are hardly coupled or since couplings cancel, and a lone layer or chain of such spins never quite orders. So the Monte Carlo's figure is only an estimate: the temperature at which the order spreads across the finite sample that was simulated, or across one of its layers. Whether and where the real crystal orders would depend on its anisotropy and on quantum fluctuations, which are left out.", "The magnons are from linear spin-wave theory without anisotropy. The long waves' speed in the slowest direction couldn't be settled.", "The response is on a k-mesh of 72 points, with a smearing of 0.05 eV.", "On Cu, r²SCAN's magnons are probably too high, as Sr₂CuO₂Cl₂'s are by nearly half."]}, "run_times": {"this_property": ["r²SCAN single point (28 atoms, 75 k-points, spin-polarised, light settings): 17 s on 16 vCPUs (AMD EPYC).", "r²SCAN single point with exchange couplings (28 atoms, 72 k-points, spin-polarised): 3.1 min on 16 vCPUs (Intel Xeon).", "UppASD, classical Heisenberg Monte Carlo temperature scan with the model's ground state and spin waves (4 spins and 224 couplings per cell, supercells of some thousands of spins): 7.5 min on 2 vCPUs (AMD EPYC).", "Together these used 69 vCPU-minutes."]}}